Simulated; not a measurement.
{"formula": "In4VCl6", "space_group": "P4/mnc", "property": "orbital make-up of the electronic states", "method": {"name": "r²SCAN+U+rVV10 (U = 1 eV on V), with Löwdin's projections of the states", "program": "our DFT code", "known_error": "In our tests on eleven compounds of Cr to Ni, VASP's U, which acts on other orbitals than our DFT code's, gave the d states 1 to 9 points more of the valence edge, in one made the lowest empty state another band's, and moved the d states' centre up by up to 0.4 eV and the anion's p down by up to 0.6 in the five where those were compared, while another choice of orbitals often changes a share by 10 to 60% of itself."}, "notes": ["Our DFT code projects the states on free atoms' orbitals, made orthogonal by Löwdin's method, and our own script averages over energy, so counts and shares are approximate.", "A shell's centre is the mean energy of the middle 80% of its filled states, over all its element's atoms, and its marks are the means around their 10% and 90% points. Its count includes its share of the bonds, so a formally empty shell has one too.", "Energies are from the valence-band top, and states are counted down to −17 eV. A shell may have gaps between its marks, so its centre is a mean and needn't be a level. Weight in a distant band can pull a mark far out, and the centre too.", "The U lowers the filled states of the shell that it acts on and raises the empty ones, so these figures depend on its size.", "The shares of the highest filled and the lowest empty state are means over any states that are degenerate with them. Those within 0.3 eV can differ, since a flatter band nearby can outweigh that state.", "The rest of the states lies in shells that aren't named, such as most elements' outer s, or in no orbital, as between the atoms. Most metals' empty p shells aren't projected on, so their neighbours' counts and shares take in part of that weight.", "These states are calculated without spin–orbit coupling, which would split In 5p.", "The remaining notes are on the crystal's structure and ground state.", "In our tests on five chlorides and bromides, the gap in r²SCAN with a U was up to 1.5 eV too narrow.", "r²SCAN+U+rVV10 can choose the wrong magnetic order, or give one to a crystal that really has none."], "structure": {"cell": {"a": 8.114, "c": 8.979}, "sites": [["In", "8g", 0.146, 0.646, 0.25], ["V", "2a", 0, 0, 0], ["Cl", "4e", 0, 0, 0.2775], ["Cl", "8h", 0.1453, 0.2747, 0]], "relaxed_in": "r²SCAN+U+rVV10 (U = 1 eV on V)", "starting_structure": "a calculated one from the Alexandria database"}, "values": {"filled_shells": {"In 5s": {"electrons_per_atom": 1.8, "centre_eV": -2.82, "lower_mark_eV": -5.7, "upper_mark_eV": -0.5}, "In 5p": {"electrons_per_atom": 0.9, "centre_eV": null, "lower_mark_eV": null, "upper_mark_eV": -1.6}, "V 3d": {"electrons_per_atom": 3.6, "centre_eV": -0.99, "lower_mark_eV": -4.4, "upper_mark_eV": -0.1}, "Cl 3p": {"electrons_per_atom": 5.4, "centre_eV": -3.64, "lower_mark_eV": -5.2, "upper_mark_eV": -2.2}}, "shares_within_0.3_eV_of_the_valence_band_top_percent": {"V 3d": 69, "Cl 3p": 17, "In 5s": 10, "In 5p": 3, "the rest": 1}, "shares_within_0.3_eV_of_the_conduction_band_bottom_percent": {"In 5p": 68, "In 5s": 15, "Cl 3p": 6, "V 3d": 1, "the rest": 10}, "shares_of_the_highest_filled_state_percent": {"V 3d": 40, "In 5s": 31, "Cl 3p": 27, "In 5p": 1, "the rest": 1}, "shares_of_the_lowest_empty_state_percent": {"In 5p": 68, "In 5s": 17, "Cl 3p": 3, "V 3d": 1, "the rest": 11}}, "ground_state": {"method": "r²SCAN+U+rVV10", "program": "our DFT code", "energy_above_hull_meV_per_atom": 13, "magnetic_order": "antiferromagnetic"}, "notes_on_the_results": {"notes": ["Part of In 5p lies far down, among the s bands, which pull its lower mark down to −15.8 eV, and can pull its centre too, which comes out at −5.53 eV, so neither is given as a value.", "The remaining notes are on the crystal's structure and ground state.", "The spins lie 7.3 Å or more apart and hardly couple, so they would be paramagnetic at all but the lowest temperatures."]}, "run_times": {"this_property": ["Our DFT code, r²SCAN+U+rVV10 single point with density of states (22 atoms, 3×3×3 k-mesh, 7×7×7 k-mesh for the density of states, spin-polarised): 97 s on 16 vCPUs (Intel Xeon)."]}}